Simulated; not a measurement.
{"formula": "VCl3", "space_group": "R-3", "property": "relaxed structure and ground state", "method": {"name": "r²SCAN+D3", "program": "dft", "in_general": "The crystal is relaxed with density functional theory in a plane-wave PAW code, using r²SCAN+D3, with spin. That is r²SCAN, a meta-GGA functional, with the D3(BJ) correction for dispersion forces. DFT starts from a learned potential's guess (PET-MAD or PET-OMat) where that lies near the starting structure, and from the starting structure too where the guess goes far. A few collinear magnetic orders are tried wherever a moment survives, and the relaxation keeps the starting symmetry unless such an order lowers it. All this is at 0 K, for perfectly ordered crystals, without zero-point energy, spin–orbit coupling or a Hubbard U. D3 adds an attraction between pairs of atoms, whose strength goes by their elements and their numbers of neighbours. It is used with Becke–Johnson damping and without its three-body term. D4 has one, but its pair terms differ too, since they depend on charges and have other fitted numbers. In the binding between layers, chains or molecules, that difference outweighed the triples in about half of 38 crystals that we compared. For some elements the pairs' strength can change abruptly with the number of neighbours, which put steps of up to 75 meV per atom in the energies of their measured crystals as we scaled the cells. Such steps turned up with Cr, Mn, Fe, Co, Ni, Ge, Mo, Tc, Ru, Pd, In, Sn, W, Re, Tl and Pb, though seldom with some of them."}, "caution": "Some of these results are doubtful; see the notes after them.", "structure": {"cell": {"a": 6.074, "c": 17.336}, "sites": [["V", "6c", 0, 0, 0.1665], ["Cl", "18f", 0.0006, 0.358, 0.4219]], "relaxed_in": "r²SCAN+D3", "starting_structure": "a measured one from the Crystallography Open Database", "before_relaxation": {"space_group": "R-3", "cell": {"a": 6.012, "c": 17.34}, "sites": [["V", "6c", 0, 0, 0.1667], ["Cl", "18f", 0, 0.3333, 0.422]]}}, "values": {"volume_Å3_per_atom": 23.08, "density_g_per_cm3": 2.83, "formation_energy_eV_per_atom": -1.661, "band_gap_eV": 0.84, "least_direct_gap_eV": 0.86, "magnetic_order": "antiferromagnetic", "net_spin_moment_μB_per_formula_unit": 0.0, "largest_atomic_spin_moment_μB": 1.72}, "measured": ["Measured at an unlisted temperature: a = 6.012 Å and c = 17.340 Å (Klemm and Krose, Zeitschrift für anorganische und allgemeine Chemie 253, 218, 1947; COD 1536707). Cells that old were often given in kX units, and so may be 0.2% too short. The relaxed volume is 2.0% larger. In the measured cell, the relaxed fractional coordinates put every atom within 0.15 Å of its measured place."], "notes_on_the_results": {"notes": ["Relaxed VCl₃: space group R-3, 8 atoms in the primitive cell, 23.08 Å³ per atom, 2.83 g/cm³", "Neighbours: V has 6 Cl at 2.38 Å [VCl₆ octahedron, angles 85 to 94°]. Cl has 2 V at 2.38 Å (95° apart). The shortest V–V distance is 3.51 Å.", "The strongest bonds, judged by their lengths, form layers, and the shortest contact between those is Cl–Cl at 3.64 Å.", "DFT ends in this structure both from the starting structure and from a learned potential's guess.", "Formation energy: −1.661 eV per atom, from bcc V (space group Im-3m) and Cl₂ molecules.", "Magnetism: antiferromagnetic, with no net moment. Spins are opposed in 1/3 of the V–V pairs at 3.51 Å. The spins form (101) layers 1.7 to 3.4 Å apart, two up and two down. The moments within atomic spheres, whose radii are about 0.4 of each atom's shortest bond and so grow with it, are V ±1.72 μB.", "This is the lowest state found from 12 collinear starts. On the structure to which parallel spins first relaxed, rougher runs with fewer k-points give the states these energies in meV per V, by the share of V–V pairs that are opposed: 1/3 at 3.55 Å, none at 5.75 Å and 1/3 at 6.76 Å, −72; 1/3 at 3.55 Å, all at 5.75 Å and 2/3 at 6.76 Å, −72; this order (1/3 at 3.55 Å, none at 5.75 Å and 4/9 at 6.76 Å), −67; 1/3 at 3.55 Å, all at 5.75 Å and 5/9 at 6.76 Å, −67; parallel, 0; all at 3.55 Å, none at 5.75 Å and 2/3 at 6.76 Å, +159. With each relaxed and with the full k-points, this state lies 2.1 meV per V below parallel spins. The order that is lowest in the list ends 5.6 meV per V above this one. The list leaves out further states, from −58 up. In the list, the states at 0 and +159 are metals.", "Parallel spins gain 110 meV per V by a distortion that changes the crystal's symmetry, to which an opposed order led, and the comparison allows for that.", "This order strains the crystal by up to 1.5% and shifts atoms by up to 0.05 Å, which is averaged out in the structure above. Before that averaging, V has 6 Cl (2 at 2.32, 2 at 2.39 and 2 at 2.42 Å).", "The list is from before parallel spins gained 110 meV per V, so its differences hold much of that gain, and aren't couplings of the spins.", "Band gap (r²SCAN+D3): 0.84 eV, indirect. The least direct gap is 0.86 eV. That is in the zone of the magnetic cell, which is twice as large as the crystal's primitive cell and folds its bands."]}, "run_times": {"this_calculation": ["r²SCAN+D3 single point, 5 runs (spin-polarised): from 12 s (8 atoms, 4×4×4 k-mesh) to 29 s (16 atoms, 50 k-points, light settings) on 4 vCPUs (Intel Xeon), summing to 1.7 min.", "r²SCAN+D3 relaxation, 14 runs (spin-polarised): from 4 s (8 atoms, 4×4×4 k-mesh, 4 steps) to 61 s (32 atoms, 30 k-points, 11 steps) on 16 vCPUs, summing to 4.7 min.", "r²SCAN+D3 single point, 10 runs: from 4 s (8 atoms, 4×4×4 k-mesh, light settings) to 19 s (8 atoms, 6×6×6 k-mesh, spin-polarised) on 4 vCPUs (Intel Xeon), summing to 86 s.", "r²SCAN+D3 single point, 17 runs (spin-polarised, light settings): from 4 s (16 atoms, 32 k-points) to 32 s (32 atoms, 32 k-points) on 16 vCPUs, summing to 3.0 min.", "r²SCAN+D3 single point with band energies, 2 runs (16 atoms, 108 k-points, spin-polarised): 18 s (bands at 91 k-points) and 44 s (bands at 203 k-points) on 16 vCPUs.", "s-dftd3, D3 dispersion energies at several volumes (8 atoms): 1 s on 4 vCPUs (AMD EPYC).", "Together these used 2.5 vCPU-hours."]}}